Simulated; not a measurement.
{"formula": "Y2GeO5", "space_group": "C2/c", "property": "vacancy", "of": {"defect": "Y vacancy", "site": ["Y", "8f", 0.0351, 0.2422, 0.4648], "charge": 0}, "method": {"name": "r²SCAN supercell, relaxed in a fixed cell", "program": "dft", "known_error": "In 25 pure metals the vacancy's energy was 0.3 eV from the measured one on average and up to 1.1 eV off, and five vacancies other than O's in compounds with a gap were 0.2 to 1.1 eV too low; no alloy or metallic compound was checked, and of magnetic compounds only two oxides, whose O vacancies were 0.3 and 0.9 eV too high."}, "notes": ["It is in a supercell of 96 atoms that repeats every 10.5 Å.", "In the compound the chemical potential of Y is at most its element's, and wherever it is lower, the vacancy costs less by as much.", "Only the neutral defect was calculated, though in a crystal with a gap a charged one may cost less.", "An element's sites are numbered in the order in which the structure lists them.", "The remaining notes are on the crystal's structure and ground state.", "The gap in r²SCAN is typically 20 to 30% too narrow, by our tests."], "caution": "Some of these results are doubtful; see the notes after them.", "values": {"formation_energy_with_its_atom_put_in_its_element_eV": 13.86, "the_same_with_no_atom_moved_eV": 16.51, "element_as": "hcp Y (space group P6_3/mmc, ferromagnetic in r²SCAN, unlike the real metal; the moments lower that metal by about 40 meV per Y atom)", "change_of_net_moment_muB": 1.0}, "structure": {"cell": {"a": 14.874, "b": 6.837, "c": 10.466, "beta": 121.89}, "sites": [["Y", "8f", 0.0351, 0.2422, 0.4648], ["Y", "8f", 0.1376, 0.1281, 0.837], ["Ge", "8f", 0.1847, 0.4056, 0.3086], ["O", "8f", 0.0168, 0.0973, 0.8973], ["O", "8f", 0.0841, 0.4958, 0.1344], ["O", "8f", 0.1167, 0.2028, 0.3232], ["O", "8f", 0.1965, 0.1541, 0.6757], ["O", "8f", 0.2042, 0.4259, 0.9461]], "relaxed_in": "r²SCAN", "starting_structure": "a measured one from the Crystallography Open Database"}, "ground_state": {"method": "r²SCAN", "program": "dft", "energy_above_hull_meV_per_atom": 0, "magnetic_order": "none"}, "notes_on_the_results": {"notes": ["Of the sites that DFT relaxed, the cheapest is Y1.", "Relaxing moves the nearest atoms: 6 O by between 0.21 Å inwards and 0.47 Å outwards. That counts only the distance from the site, and the whole move is up to 1.20 Å. The distances that shorten by 0.4 Å or more, to under 3.6 Å, are 1 O–Y from 3.16 to 2.46 Å, 1 O–Y from 3.47 to 2.51 Å, 1 Ge–Y from 3.57 to 3.13 Å, 1 O–O from 2.79 to 1.33 Å, 1 O–Y from 4.25 to 3.38 Å, 1 O–Y from 4.70 to 3.60 Å and 2 more, which may include new bonds. One further Y atom moves by 0.7 Å.", "The crystal's gap in r²SCAN is 4.82 eV, and the vacancy leaves 1.0 empty states in it, about 1.3 eV above the valence band. Its filled levels lie up to about 0.3 eV above the valence band.", "Many real oxides, nitrides and halides trap a hole on one or two anions beside a cation's vacancy, and a functional without exact exchange tends to spread it. So such a vacancy's empty levels may lie much deeper in the gap, and nothing here shows that it is a shallow acceptor.", "A learned potential (PET-OMat) gave DFT its first guesses. It also pushed the atoms around this vacancy to look for other minima, and found five low ones. One of those led DFT to the form that counts. Such a search can miss a still lower one. Eight further starting structures for DFT had a new bond between two of the vacancy's anions. Those gave no clearly lower form. Also relaxed: Y1 from another pushed guess, 0.20 eV higher (its largest move is O's 1.63 Å and its shortest new contact is O–O at 1.31 Å); Y2 from its first guess, 0.23 eV higher (its largest move is O's 1.30 Å and its shortest new contact is O–O at 1.34 Å); Y1 from another pushed guess, 0.33 eV higher (its largest move is O's 1.73 Å and its shortest new contact is O–O at 1.33 Å); Y1 from another pushed guess, 0.82 eV higher; Y2 from a pushed guess, 0.83 eV higher; Y2 from another pushed guess, 0.89 eV higher; Y1 from its first guess, 1.01 eV higher; Y2 from a starting structure with bonded anions, 1.06 eV higher; Y1 from a starting structure with bonded anions, 1.10 eV higher; Y1 from another pushed guess, 1.24 eV higher; Y2 from a starting structure with bonded anions, 1.50 eV higher; Y2 from a starting structure with bonded anions, 1.79 eV higher; and 1 more."]}, "run_times": {"this_property": ["The learned potential PET-OMat, relaxations of a supercell with a vacancy (95 atoms, 2 defect positions): 4.6 min on 16 vCPUs (AMD EPYC).", "r²SCAN relaxation in a fixed cell, 41 runs (4 k-points): from 43 s (95 atoms, 8 steps) to 3.1 min (95 atoms, spin-polarised, 16 steps) on 16 vCPUs, summing to 62 min.", "r²SCAN single point, 43 runs: from 13 s (32 atoms, 48 k-points) to 2.1 min (95 atoms, 16 k-points, spin-polarised) on 16 vCPUs (AMD EPYC), summing to 33 min.", "r²SCAN single point (32 atoms, 12 k-points): 10 s on 4 vCPUs (AMD EPYC).", "Together these used 27 vCPU-hours.", "Its runs, timed or not, include those on the perfect crystal, but not any shared ones behind its element's energy."]}}